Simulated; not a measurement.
{"formula": "C12H22ClNO4", "space_group": "P2_1", "property": "Bader charges", "method": {"name": "r²SCAN+rVV10, with Bader's analysis of the density", "program": "our DFT code", "known_error": "In our tests on over 100 crystals, our DFT code's and VASP's mean charges of an element differed by 0.01 e in the median, and by about 0.3 e at most, in perchlorates, where our DFT code's match a calculation with all the electrons."}, "notes": ["Sites are numbered by element in the order of the structure's list, and are given only where an element's atoms differ by 0.05 e or more.", "A Bader charge is not an oxidation state: in a salt it's usually smaller, and in an alloy it also counts how the atoms share the space.", "Our own script averages the atoms' charges, and gives any maximum of the density on a bond between two like atoms of a non-metal or metalloid to those atoms.", "The remaining notes are on the crystal's structure and ground state.", "In a crystal of molecules, the gap in r²SCAN+rVV10 was typically 35 to 45% narrower than by G₀W₀ in our tests."], "values": {"mean_charges_e": {"C": 0.36, "H": 0.1, "O": -1.17, "N": -1.12, "Cl": -0.74}, "charges_of_unlike_sites_e": {"C1": 0.01, "C2": 0.03, "C3": 0.51, "C4": 0.25, "C5": 0.5, "C6": 0.97, "C7": 0.3, "C8": 0.03, "C9": 0.01, "C10": 0.02, "C11": -0.02, "C12": 1.68, "H1": 0.03, "H2": 0.0, "H3": 0.09, "H4": 0.04, "H5": 0.07, "H6": 0.07, "H7": 0.07, "H8": 0.09, "H9": 0.0, "H10": 0.02, "H11": 0.02, "H12": 0.0, "H13": -0.03, "H14": 0.49, "H15": 0.48, "H16": -0.01, "H17": 0.06, "H18": 0.02, "H19": 0.63, "H20": 0.03, "H21": 0.01, "H22": 0.07, "O1": -1.11, "O2": -1.11, "O3": -1.25, "O4": -1.22}, "mean_basin_volumes_Å3": {"C": 7.4, "H": 5.9, "O": 15.3, "N": 10.3, "Cl": 33.8}}, "structure": {"cell": {"a": 6.165, "b": 7.73, "c": 13.803, "beta": 100.13}, "sites": [["C", "2a", -0.009, 0, 0.3169], ["C", "2a", 0.0131, 0.5832, 0.5833], ["C", "2a", -0.0011, 0.6072, 0.3129], ["C", "2a", 0.0087, 0.612, 0.992], ["C", "2a", 0.0471, 0.6518, 0.2102], ["C", "2a", 0.1757, 0.8676, 0.3216], ["C", "2a", 0.1747, 0.5149, 0.1646], ["C", "2a", 0.2123, 0.1571, 0.4604], ["C", "2a", 0.3917, 0.0192, 0.4677], ["C", "2a", 0.3982, 0.9416, 0.3664], ["C", "2a", 0.4011, 0.4782, 0.2253], ["C", "2a", 0.4781, 0.8283, 0.8116], ["H", "2a", 0.0198, 0.0989, 0.2638], ["H", "2a", 0.0599, 0.4869, 0.5325], ["H", "2a", 0.0604, 0.6351, 0.9217], ["H", "2a", 0.0355, 0.4733, 0.3349], ["H", "2a", 0.0998, -0.0001, 0.0136], ["H", "2a", 0.0786, 0.223, 0.9857], ["H", "2a", 0.1076, 0.1798, 0.8394], ["H", "2a", 0.0747, 0.3981, 0.1524], ["H", "2a", 0.1392, 0.6844, 0.5907], ["H", "2a", 0.1668, 0.4396, 0.7138], ["H", "2a", 0.1744, 0.132, 0.6838], ["H", "2a", 0.2068, 0.2135, 0.5325], ["H", "2a", 0.2533, 0.2632, 0.4138], ["H", "2a", 0.3083, 0.6887, 0.0753], ["H", "2a", 0.3033, 0.4893, 0.0331], ["H", "2a", 0.3569, 0.916, 0.5174], ["H", "2a", 0.3824, 0.4476, 0.301], ["H", "2a", 0.4404, 0.0413, 0.3167], ["H", "2a", 0.4676, 0.0981, 0.134], ["H", "2a", 0.4475, 0.5736, 0.5009], ["H", "2a", 0.4796, 0.3383, 0.6299], ["H", "2a", 0.496, 0.0934, 0.7715], ["O", "2a", 0.14, 0.7179, 0.3773], ["O", "2a", 0.1807, 0.8035, 0.225], ["O", "2a", 0.281, 0.8276, 0.8111], ["O", "2a", 0.3874, 0.1978, 0.1578], ["N", "2a", 0.2101, 0.5778, 0.0657], ["Cl", "2a", 0.44, 0.374, 0.923]], "relaxed_in": "r²SCAN+rVV10", "starting_structure": "a measured one from the Crystallography Open Database"}, "ground_state": {"method": "r²SCAN+rVV10", "program": "our DFT code", "energy_above_hull_meV_per_atom": 135, "magnetic_order": "none"}, "notes_on_the_results": {"notes": ["The remaining notes are on the crystal's structure and ground state.", "Its volume ends 6% smaller than in the measured structure from which it began. The calculation leaves out thermal and zero-point expansion."]}, "run_times": {"this_property": ["Our DFT code, r²SCAN+rVV10 single point with Bader charges (80 atoms, 60 k-points): 53 s on 16 vCPUs (Intel Xeon)."]}}